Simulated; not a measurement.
{"formula": "Ag3PS3", "space_group": "C2/c", "property": "relaxed structure and formation energy", "method": {"name": "r²SCAN", "program": "dft", "known_error": "On compounds other than oxides and halides in our tests, it missed measured formation enthalpies by 0.06 eV per atom and volumes by 1.6% on average. Its competing phases and elements may have used any of our builds. Put on one zero, their energies agreed within 0.13 meV per atom in nine of ten, but about one magnetic run in fifty ended in another state."}, "notes": ["The hull is built from a list of measured and predicted phases of these elements, in the same method. Most of those were relaxed by a learned potential and then loosely by DFT, which in a few left the potential's cell as it was.", "In our tests the cohesive energies of 22 transition metals missed by 0.4 eV per atom on average, and a compound carries its elements' errors in proportion.", "A label such as Ag1 counts that element's sites, in the structure's order.", "The formation energy is relative to fcc Ag, black P (measured enthalpies usually start from red P or else from white P, which lies higher) and orthorhombic S₈.", "r²SCAN puts Cu's and Ag's filled d levels too high, so such a compound's gap is typically 0.6 to 1.1 eV too narrow, and can close."], "caution": "Some of these results are doubtful; see the notes after them.", "structure": {"cell": {"a": 12.092, "b": 6.002, "c": 17.378, "beta": 109.82}, "sites": [["Ag", "8f", 0.0379, 0.0801, 0.4336], ["Ag", "8f", 0.1181, 0.4177, 0.9329], ["Ag", "8f", 0.1685, -0.004, 0.2124], ["P", "8f", 0.1765, 0.4951, 0.5791], ["S", "8f", 0.0815, 0.418, 0.1556], ["S", "8f", 0.1522, 0.0898, 0.8478], ["S", "8f", 0.1806, 0.14, 0.5807]], "relaxed_in": "r²SCAN", "before_relaxation": {"source": "a guess, made by putting other elements into another crystal's structure, and relaxing or resizing it with learned potentials", "space_group": "C2/c", "cell": {"a": 11.879, "b": 6.19, "c": 16.998, "beta": 107.11}, "sites": [["Ag", "8f", 0.0437, 0.0955, 0.437], ["Ag", "8f", 0.1222, 0.4228, 0.9331], ["Ag", "8f", 0.1522, 0.0126, 0.2094], ["P", "8f", 0.1745, 0.4967, 0.582], ["S", "8f", 0.0733, 0.4157, 0.1587], ["S", "8f", 0.1552, 0.0957, 0.849], ["S", "8f", 0.1781, 0.1526, 0.5827]]}}, "values": {"formation_energy_eV_per_atom": -0.2, "energy_above_hull_meV_per_atom": 31, "cohesive_energy_eV_per_atom": 3.18, "band_gap_eV": 1.83, "gap_is_direct": false, "least_direct_gap_eV": 2.03, "density_g_per_cm3": 5.05, "volume_Å3_per_atom": 21.19, "magnetic_order": "none", "dimensions_of_bonding": 3, "is_polar": false, "nearest_neighbours_Å": {"P–S": 2.1, "Ag–P": 2.45, "Ag–S": 2.48}, "neighbours": {"Ag1": "4 S at 2.56 to 2.89 Å and 4 Ag at 2.92 to 3.17 Å", "Ag2": "1 P at 2.45 Å, 3 S (2 at 2.58 and 1 at 2.86 Å) and 2 Ag at 3.14 and 3.17 Å [AgPS₃, with angles of 90 to 135°]", "Ag3": "4 S (2 at 2.48, 1 at 2.79 and 1 at 3.15 Å, the nearest two 149° apart) and 1 Ag at 2.94 Å [AgS₄, with angles of 69 to 149°; 3 more S at 3.66 to 3.69 Å]", "P": "3 S (1 at 2.10, 1 at 2.11 and 1 at 2.13 Å) and 1 Ag at 2.45 Å", "S1": "1 P at 2.10 Å and 4 Ag (3 at 2.58 to 2.79 and 1 at 3.15 Å)", "S2": "1 P at 2.11 Å and 3 Ag (1 at 2.48, 1 at 2.56 and 1 at 2.58 Å)", "S3": "1 P at 2.13 Å and 4 Ag at 2.48 to 2.89 Å"}, "lowest_mixture_of_other_formulas": [{"formula": "Ag3PS4", "space_group": "Pmn2_1", "share_of_atoms": 0.857, "formation_energy_eV_per_atom": -0.266, "structure_is_from": "the Materials Project"}, {"formula": "Ag", "share_of_atoms": 0.097}, {"formula": "Ag3P11", "space_group": "Cm", "share_of_atoms": 0.045, "formation_energy_eV_per_atom": -0.06, "structure_is_from": "the Materials Project"}], "energy_above_that_mixture_meV_per_atom": 31}, "notes_on_the_results": {"notes": ["DFT reaches this structure both by itself and after a learned potential has taken the relaxation's first steps. No distortion of lower symmetry was looked for, except any that an order of spins or orbitals brings, so the crystal may be unstable against one.", "Through its 4 S, Ag1 shares edges with 2 Ag, and corners with 7 Ag (Ag–S–Ag 74 to 137°) and 4 P. Through its 3 S, Ag2 shares corners with 8 Ag (Ag–S–Ag 74 to 148°) and 3 P. Through its 4 S, Ag3 shares edges with 1 Ag and 1 P, and corners with 9 Ag (Ag–S–Ag 74 to 148°) and 2 P. Through its 3 S, P shares an edge with 1 Ag, and corners with 9 Ag.", "Learned potentials relaxed some other structures of this formula and put them higher, and DFT didn't calculate them, so one may still be lower.", "No moments survive from a start with parallel spins.", "The band gap is indirect, from the zone-boundary point k = (0.5, 0.5, −0.5) to Γ. The least direct gap lies at Γ. Here k is in the reciprocal axes of the conventional cell."]}, "run_times": {"relaxation_and_ground_state": ["The learned potential PET-MAD, first guess at the structure, which DFT may not use (28 atoms): 31 s on 4 vCPUs (AMD EPYC).", "r²SCAN single point, 3 runs (28 atoms): from 6 s to 15 s (both of those: 15 k-points, spin-polarised) on 16 vCPUs (AMD EPYC), summing to 31 s.", "r²SCAN relaxation, 2 runs (28 atoms, 15 k-points): 15 s (8 steps) and 17 s (10 steps) on 16 vCPUs (AMD EPYC).", "r²SCAN single point with band energies, 2 runs (28 atoms, 15 k-points): 14 s (bands at 27 k-points) and 19 s (bands at 50 k-points) on 16 vCPUs (AMD EPYC).", "Together these used 28 vCPU-minutes."]}}